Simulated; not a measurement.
{"formula": "Dy4B4O11F2", "space_group": "C2/c", "property": "elastic stiffness", "method": {"name": "r²SCAN, from the stresses under strains of about 1% with the atoms relaxed, at 0 K", "program": "our DFT code", "known_error": "In our tests of r²SCAN on semiconductors and insulators without moments, the bulk modulus was typically 6% from the measured one (167 crystals), and the shear modulus 4%, mostly too high (57)."}, "notes": ["The constants are the independent ones, in Voigt's notation, with x along a and y in the plane of a and b.", "The first three moduli are a polycrystal's, as Hill's means of Reuss's and Voigt's bounds, and they give the sound speeds and the Debye temperature. The hydrostatic bulk modulus is a single crystal's, in the limit of zero pressure. The minimum conductivity is Cahill's estimate of what vibrations alone would carry in the same solid fully disordered, at high temperature, and isn't the crystal's.", "An elastically stable crystal can still have unstable vibrations.", "With 4f held in the core, any softening from those electrons' order or their response to a strain is left out. In our tests on 19 such crystals of trivalent lanthanides, eight of them elements, the bulk modulus was typically 4% from the measured one.", "The remaining notes are on the crystal's structure and ground state.", "Dy is calculated as trivalent, with its 4f electrons held in the core, so their moment and levels are left out. Its PAW file is pslibrary's, regenerated with an added f projector that was set by agreement with VASP.", "The gap in r²SCAN is usually too narrow, but the 4f levels that are left out, above all Pr's and Tb's, can really lie inside a wide gap, and make the real one narrower still."], "values": {"bulk_modulus_GPa": 161, "shear_modulus_GPa": 72.8, "young_modulus_GPa": 190, "poisson_ratio": 0.3, "elastically_stable": true, "elastic_constants_GPa": {"C11": 295, "C12": 99.7, "C13": 92.4, "C22": 277, "C23": 119, "C33": 258, "C44": 55.8, "C55": 65.7, "C66": 78.9, "C15": -18.8, "C25": -12.5, "C35": 7.0, "C46": 2.4}, "density_g_per_cm3": 7.25, "hydrostatic_bulk_modulus_GPa": 160, "bulk_modulus_bounds_GPa": [160, 162], "shear_modulus_bounds_GPa": [70.9, 74.7], "universal_anisotropy_index": 0.27, "bulk_over_shear_modulus": 2.21, "young_moduli_along_x_y_z_GPa": [243, 208, 194], "linear_compressibilities_along_x_y_z_per_TPa": [2.09, 1.93, 2.21], "longitudinal_sound_speed_km_per_s": 5.97, "transverse_sound_speed_km_per_s": 3.17, "mean_sound_speed_km_per_s": 3.54, "debye_temperature_K": 491, "minimum_lattice_thermal_conductivity_W_per_m_K": 1.5}, "structure": {"cell": {"a": 13.363, "b": 4.577, "c": 13.592, "beta": 91.44}, "sites": [["Dy", "8f", 0.0589, 0.0205, 0.3702], ["Dy", "8f", 0.2194, 0.0174, 0.1304], ["B", "8f", 0.0936, 0.4761, 0.2135], ["B", "8f", 0.0962, 0.4562, 0.5229], ["O", "4e", 0, 0.3412, 0.25], ["O", "8f", 0.0797, 0.164, 0.5336], ["O", "8f", 0.0873, 0.3633, 0.1044], ["O", "8f", 0.0978, 0.217, 0.7233], ["O", "8f", 0.1157, 0.4377, 0.9316], ["O", "8f", 0.1766, 0.3154, 0.2565], ["F", "8f", 0.2306, 0.0275, 0.4218]], "relaxed_in": "r²SCAN", "starting_structure": "a calculated one from the Materials Project"}, "ground_state": {"method": "r²SCAN", "program": "our DFT code", "energy_above_hull_meV_per_atom": 34, "magnetic_order_without_4f_moments": "none"}, "run_times": {"this_property": ["Our DFT code, r²SCAN relaxation in a fixed cell for the elastic constants, 9 runs (42 atoms, 60 k-points): from 21 s (4 steps) to 2.2 min (6 steps) on 16 vCPUs, summing to 7.8 min."]}}